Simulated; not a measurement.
{"step": "Me-amd* + CH3OH* → HMe-amd* + CH3O*", "abbreviations": {"HMe-amd": "N,N'-dimethylacetamidine, C4H10N2", "Me-amd": "N,N'-dimethylacetamidinate, C4H9N2"}, "face": "Rh(111)", "about": "Part of a network of reactions for the thermal atomic layer deposition of Rh on itself. The slab was cut from the crystal at rev-vdW-DF2's lattice (a = 3.811 Å), and is 6.6 Å thick, with its lowest 50% of atoms held. In rev-vdW-DF2's tests of this slab with Cl, CO and an adatom, a finer k-mesh than the energies' moved an energy of adsorption by up to 0.01 eV (0.6%), a wider cell (where the site was the same) by 0.04 eV (2.1%), and more held layers by 0.06 eV (3.0%), where the percentages are of those energies' mean size. The clean slab has no moment in rev-vdW-DF2, but r²SCAN+rVV10 has a magnetic state that is 3 meV an atom lower, which isn't used.", "method": "Plane-wave PAW DFT in our DFT code. rev-vdW-DF2 made the structures and vibrations, from starts that learned potentials proposed, and r²SCAN+rVV10, optB88-vdW and RPBE are single points on those structures. optB88-vdW is close kin to rev-vdW-DF2, so their agreement shows little, and RPBE has no dispersion, so it binds large fragments too weakly. A star marks what is adsorbed. Each fragment is alone in its cell on a clean face, where a film that grows is crowded and rough. Energies are electronic, with no zero-point energy unless they say so. The slab is Rh64, with its lowest 32 atoms held, in a cell of 1.01 nm² by 25 Å, with a dipole correction. Its k-mesh is 2×2 shifted for structures and 3×3 shifted for energies, which are extrapolated from a Gaussian smearing of 0.2 eV. Each energy had a search for lower electronic states. rev-vdW-DF2's also tested for a magnet, and the other methods have spin only where it found one. Wavenumbers are with the slab held still, so by the reduced mass the stretch of a bond to one of its atoms is too low, by up to about half where that atom is much the lighter. Reactants and products are each at their lowest found, and apart, from runs that aren't among those timed here. Atoms count as bonded within 1.22 times the sum of their covalent radii plus 0.1 Å, and hollows of different stacking aren't told apart.", "search": "The learned potential PET-MAD began 18 scans and 40 guesses with the bonds half made, and refined the lowest, which it also tried at 24 other places. Another learned potential climbed from 32 copies of the lowest tops. DFT tried 4 of the lowest paths, and a lower one may exist. Moves between sites and conformers are taken to be faster than the step. One calculator jumped between all these structures, which is the likely cause of any warning on its trajectory's energy.", "known_errors": ["Against 15 barriers of small molecules on Ru, Rh, Ir and NiAl, derived from measurements (three are those of functionals that match molecular beams, one of them RPBE), the mean absolute error was 0.41 eV (46% of the mean size) in rev-vdW-DF2, 0.50 (55%) in r²SCAN+rVV10, 0.35 (39%) in optB88-vdW and 0.16 (18%) in RPBE. On average rev-vdW-DF2 put the 7 from the gas 0.56 eV (77%) too low, the 5 splittings on the surface 0.29 eV (31%) too low and the 3 recombinations 0.28 eV (22%) too high. In rev-vdW-DF2, 29 differences between them of over 0.2 eV (0.87 on average) were 58% off, and 86% had the right sign. So rev-vdW-DF2 missed our pass mark (0.2 eV and 25%, with differences under 50% off and 85% right in sign). RPBE met it. Trends between faces are barely tested. No measured case had a halogen, a precursor or a large ligand, or was on Mo or a silicide.", "A random 162 steps were searched again on PET-MAD alone, about three times as hard and from another seed. In rev-vdW-DF2 its top was over 0.1 eV lower (about 14% of a typical barrier) in 24, and that much higher in 11. Only 10 of the lower ones were converged saddles that lead to the products, and those were at most 0.5 eV lower.", "As a test of the program alone, VASP made r²SCAN+rVV10 single points on the same structures for 1099 steps of smaller fragments without spin. Its barriers differed from our DFT code's by a mean 0.004 eV (0.6% of their mean size), and by at most 0.03."], "outcome": "The top is a saddle that was converged on DFT's forces, with a negative curvature along its mode. DFT relaxations from its two sides gave the structures before and after it. Those could stop at 0.05 eV/Å, so either may be a shelf and no true minimum.", "top_above_the_reactants_eV": {"rev-vdW-DF2": 0.12, "r²SCAN+rVV10": 0.14, "optB88-vdW": 0.18, "RPBE": 0.66, "range": "0.54 eV, 196% of their mean size (0.06 eV without RPBE)"}, "reaction_energy_eV": {"rev-vdW-DF2": -0.15, "r²SCAN+rVV10": -0.22, "optB88-vdW": -0.08, "RPBE": 0.4, "range": "0.62 eV, 292% of their mean size (0.14 eV without RPBE)", "signs": "differ, but only by RPBE's"}, "rates": {"about": "By transition-state theory, at kT/h over the highest in free energy of the top and the two sides, with no tunnelling, diffusion or count of equivalent paths. Where two fragments meet, a constant is per site, and is to be multiplied by both coverages. The adsorbate's atoms vibrate harmonically on a rigid slab, with imaginary modes and those under 50 cm⁻¹ raised to that, which understates the entropy of what is loosely bound.", "°C": [200, 300, 400], "forward": {"rev-vdW-DF2_zero_point_change_to_the_top_eV": -0.13, "rev-vdW-DF2_prefactor_over_the_top_at_300_°C_per_s": "2.2e+10", "log10_rate_constant_per_s": {"rev-vdW-DF2": [10.5, 10.4, 10.4], "r²SCAN+rVV10": [10.3, 10.3, 10.3], "optB88-vdW": [9.9, 9.9, 10.0], "RPBE": [4.8, 5.7, 6.4], "range": [5.7, 4.7, 4.0], "range_without_RPBE": [0.6, 0.5, 0.4]}}, "backward": {"rev-vdW-DF2_zero_point_change_to_the_top_eV": -0.16, "rev-vdW-DF2_prefactor_over_the_top_at_300_°C_per_s": "5.0e+12", "log10_rate_constant_per_s": {"rev-vdW-DF2": [11.4, 11.7, 11.9], "r²SCAN+rVV10": [10.5, 10.9, 11.2], "optB88-vdW": [11.6, 11.8, 12.0], "RPBE": [11.5, 11.7, 11.9], "range": [1.1, 0.9, 0.8], "range_without_RPBE": [1.1, 0.9, 0.8]}}}, "in_rev-vdW-DF2": {"apart": {"Me-amd*": "N to 1 Rh (×2)", "CH3OH*": "O to 1 Rh", "HMe-amd*": "N to 2 Rh; C to 1 Rh; N to 1 Rh", "CH3O*": "O to 3 Rh"}, "along_the_path": {"before": {"eV_against_the_top_on_the_structures_mesh": -0.05, "parting_O20–H21_Å": 1.03, "forming_N11–H21_Å": 1.67, "bonded": "N to 2 Rh; C to 1 Rh; N to 1 Rh; O to 1 Rh"}, "top": {"eV_against_the_top_on_the_structures_mesh": 0.0, "parting_O20–H21_Å": 1.2, "forming_N11–H21_Å": 1.33, "bonded": "N to 2 Rh; C to 1 Rh; N to 1 Rh; O to 1 Rh"}, "after": {"eV_against_the_top_on_the_structures_mesh": -0.19, "parting_O20–H21_Å": 1.76, "forming_N11–H21_Å": 1.05, "bonded": "N to 2 Rh; C to 1 Rh; N to 1 Rh; O to 1 Rh"}}, "at_the_top": {"bonds_to_the_slab_Å": {"N5–Rh(s)": [2.04, 2.14], "C6–Rh(s)": [2.1], "N11–Rh(s)": [2.14], "O20–Rh(s)": [2.11]}, "own_bonds_Å": {"C1–N5": 1.47, "N5–C6": 1.46, "C6–C7": 1.52, "C6–N11": 1.46, "N11–C12": 1.47, "C16–O20": 1.43, "N11–H21": 1.33, "O20–H21": 1.2}, "bader_charge_e": -0.55, "bader_charges_e": {"C1": 0.3, "N5": -0.9, "C6": 0.53, "C7": 0.02, "N11": -0.97, "C12": 0.31, "C16": 0.48, "O20": -1.04}, "work_function_eV": {"clean": 5.43, "with_it": 4.09}, "d_band_centre_of_the_bonded_atoms_when_clean_eV": -1.77, "largest_move_of_a_slab_atom_Å": 0.18, "wavenumbers_cm-1": "930i 69 109 125 132 155 168 171 197 202 227 256 275 281 319 322 331 348 373 497 521 573 644 747 855 989 998 1007 1033 1063 1069 1078 1117 1120 1130 1139 1178 1297 1340 1374 1385 1403 1405 1409 1414 1417 1421 1433 1434 1442 1587 2867 2886 2896 2900 2936 2941 2967 2978 2979 2991 3016 3030", "structure_Å": "C1 0.00 0.00 2.81; H2 0.97 -0.08 3.32; H3 -0.81 -0.24 3.51; H4 -0.13 1.04 2.46; N5 -0.03 -0.91 1.66; C6 0.23 -2.32 1.96; C7 -0.67 -2.91 3.02; H8 -0.38 -2.57 4.03; H9 -1.71 -2.59 2.83; H10 -0.66 -4.01 3.01; N11 1.66 -2.59 2.07; C12 2.03 -3.69 2.98; H13 1.54 -4.64 2.70; H14 3.12 -3.84 2.91; H15 1.76 -3.44 4.02; C16 4.44 -0.98 3.06; H17 4.97 -1.93 2.81; H18 5.16 -0.16 2.99; H19 4.04 -1.04 4.09; O20 3.36 -0.73 2.16; H21 2.51 -1.58 2.21; Rh(s) -1.56 -0.63 0.17; Rh(s) 1.06 -0.54 -0.02; Rh(s) -0.28 -3.01 0.04; Rh(s) 2.37 -2.97 0.10; Rh(s) 3.78 -0.62 0.09"}}, "run_times": ["a search for a fragment's poses with the learned potential PET-MAD (79 atoms): 257 s on 16 vCPUs (AMD EPYC).", "a search for a step's saddles with the learned potential PET-MAD (85 atoms): 1,532 s on 16 vCPUs (AMD EPYC).", "rev-vdW-DF2 search for a saddle and its ends in our DFT code, with the learned potential PET-MAD choosing the steps, 2 runs (85 atoms): 365 to 614 s each on 16 vCPUs (AMD EPYC).", "rev-vdW-DF2 relaxation of a slab in our DFT code (64 atoms): 27 s on 16 vCPUs (AMD EPYC).", "rev-vdW-DF2 single point on a slab in our DFT code, with a search for lower electronic states, 3 runs (64 to 85 atoms): 18 to 801 s each on 16 vCPUs (AMD EPYC, Intel Xeon).", "r²SCAN+rVV10 single point on a slab in our DFT code, with a search for lower electronic states, 2 runs (64 to 85 atoms): 101 to 192 s each on 16 vCPUs (AMD EPYC).", "optB88-vdW single point on a slab in our DFT code, with a search for lower electronic states, 2 runs (64 to 85 atoms): 40 to 72 s each on 16 vCPUs (AMD EPYC, Intel Xeon).", "RPBE single point on a slab in our DFT code, with a search for lower electronic states, 2 runs (64 to 85 atoms): 29 to 45 s each on 16 vCPUs (AMD EPYC).", "searches for saddles and their ends with a learned potential, and not DFT (85 atoms): 9 s on one shared H100.", "rev-vdW-DF2 force constants of an adsorbate by finite differences in our DFT code, 4 runs (85 atoms): 790 to 1,650 s each on 16 vCPUs (AMD EPYC, Intel Xeon)."]}